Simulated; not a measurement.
{"formula": "Rh2Zn2Ga", "space_group": "P4/mbm", "property": "electric field gradients and quadrupole couplings", "method": {"name": "r²SCAN", "program": "dft", "known_error": "In our tests on 74 crystals, 83 quadrupole couplings of various elements lay typically 10% from the measured ones, and within 25% four times in five, though small ones can be far off."}, "notes": ["The gradients are for atoms at rest. Vzz is the tensor's principal value of largest size. A coupling is the size of eQVzz/h, for the isotope's tabulated quadrupole moment Q (Stone, IAEA, INDC(NDS)-0833, 2021)."], "caution": "Some of these results are doubtful; see the notes after them.", "values": {"sites": {"Rh": {"Vzz_1e21_V_per_m2": -2.49, "asymmetry": 0.23}, "Zn": {"Vzz_1e21_V_per_m2": -5.34, "asymmetry": 0.94, "isotope": "67Zn", "quadrupole_coupling_size_MHz": 15.8, "highest_NQR_line_MHz": 4.21}, "Ga": {"Vzz_1e21_V_per_m2": 17.9, "asymmetry": 0.0, "Vzz_axis": "along c", "isotope": "69Ga", "quadrupole_coupling_size_MHz": 74.0, "highest_NQR_line_MHz": 37.0}}}, "structure": {"cell": {"a": 6.295, "c": 3.751}, "sites": [["Rh", "4g", 0.15, 0.65, 0], ["Zn", "4h", 0.3498, 0.8498, 0.5], ["Ga", "2a", 0, 0, 0]], "relaxed_in": "r²SCAN", "starting_structure": "a calculated one from the Alexandria database"}, "ground_state": {"method": "r²SCAN", "program": "dft", "energy_above_hull_meV_per_atom": 116, "magnetic_order": "none"}, "notes_on_the_results": {"notes": ["By Löwdin's projections, Ga's p orbital along the axis of Vzz holds 0.65 electrons, and the two across it 0.89 each on average. These counts move charge from anions to cations, so they compare only between sites with like neighbours, and to about 0.03 electron. In our tests such counts followed large changes of a gradient, but not always those of about 10%.", "At Rh and Zn, a coarser mesh of k-points may change the gradient by up to a quarter, or by 0.04 × 10²¹ V/m² where it is small.", "Where the asymmetry is near 1, Vzz's sign and axis say little."]}, "run_times": {"this_property": ["r²SCAN single point with electric field gradients (10 atoms, 2,662 k-points): 22 s on 16 vCPUs (AMD EPYC).", "r²SCAN single point with electric field gradients (10 atoms, 1,176 k-points): 32 s on 4 vCPUs (AMD EPYC).", "r²SCAN single point (10 atoms, 576 k-points): 33 s on 4 vCPUs (AMD EPYC).", "Together these used 10 vCPU-minutes."]}}